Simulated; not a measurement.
{"formula": "Cs3Er2I9", "space_group": "P6_3/mmc", "property": "lattice thermal conductivity", "of": {"temperature_K": 300}, "method": {"name": "the phonons' Boltzmann equation by relaxation times, with three-phonon and isotope scattering, and wave-like tunnelling between branches, on forces from r²SCAN+rVV10", "program": "Our DFT code and phono3py 4.13, with our own scripts for the force constants", "known_error": "In our tests near 300 K, some in PBEsol, crystals that were too anharmonic for this method or had imaginary modes came out at 0.3 to 4 times the measured value."}, "notes": ["Our tests of these vibrations against measurement had no crystal with a partly filled 4f shell in the core.", "The values leave out spin–orbit coupling.", "The remaining notes are on the crystal's structure and ground state.", "Er is calculated as trivalent, with its 4f electrons held in the core, so their moment and levels are left out. Its PAW file is pslibrary's, regenerated with an added f projector that was set by agreement with VASP.", "The gap in r²SCAN+rVV10 is usually too narrow, but the 4f levels that are left out, above all Pr's and Tb's, can really lie inside a wide gap, and make the real one narrower still.", "With spin–orbit coupling a gap in r²SCAN+rVV10 is usually too narrow, so it needn't be nearer the real one than the gap without.", "The ground state's values with spin–orbit coupling are our DFT code's without it, plus the changes that VASP finds in r²SCAN, since our DFT code can't add it with our PAW files that hold 4f electrons in the core."], "caution": "Some of these results are doubtful; see the notes after them.", "values": {"conductivity_W_per_m_K": null}, "structure": {"cell": {"a": 8.324, "c": 20.943}, "sites": [["Cs", "2b", 0, 0, 0.25], ["Cs", "4f", "1/3", "2/3", 0.0716], ["Er", "4f", "1/3", "2/3", 0.6553], ["I", "6h", 0.5015, 0.003, 0.25], ["I", "12k", 0.1623, 0.3246, 0.5837]], "relaxed_in": "r²SCAN+rVV10", "starting_structure": "a measured one from the Crystallography Open Database"}, "ground_state": {"method": "r²SCAN+rVV10", "program": "our DFT code", "energy_above_hull_meV_per_atom": 0, "magnetic_order_without_4f_moments": "none"}, "notes_on_the_results": {"notes": ["The conductivity isn't settled, since the fitted force constants give imaginary phonons, among them one of 4i cm⁻¹ at Γ, moving the atoms mostly perpendicular to c, with 100% of its kinetic energy on I (79% on I2 and 21% on I1), which may be the fit's error or a real instability.", "With the imaginary modes simply left out, phono3py gives 0.20 W/(m K) at 300 K, as a mean over directions, with principal values from 0.19 to 0.23. That is by relaxation times and tunnelling, and without four-phonon scattering. It may be far off, and counts as no value. In our test in DFT, five real crystals with modes of up to 110i cm⁻¹ came out at 0.3 to 1.9 times their measured conductivities.", "The 4f levels that are held in the core, which scatter phonons in a real crystal, are left out. An element's sites are numbered in the order in which the structure lists them.", "In its harmonic spectrum, by frozen waves, a mode at Γ or on the zone's boundary is too soft, beside the calculation's noise, to be sure of its frequency or that it's real.", "The remaining notes are on the crystal's structure and ground state.", "The ground state's band edges weren't searched for again with spin–orbit coupling, so its gap with that may be too wide."]}, "run_times": {"this_property": ["Drawing of randomly displaced supercells: 1 s on 4 vCPUs (AMD EPYC).", "Our DFT code, r²SCAN+rVV10 single point, 50 runs: from 11 s (84 atoms, 1 k-point) to 99 s (140 atoms, 2 k-points) on 16 vCPUs (AMD EPYC), summing to 38 min.", "Our DFT code, r²SCAN DFPT permittivity and Born charges with their ground state (28 atoms, 18 k-points, 32-point k-mesh for the field's response in a reduced basis): 11 min on 16 vCPUs (AMD EPYC).", "phono3py, harmonic phonons, after a fit of force constants to given forces (28 atoms, 243 q-points): 56 s on 16 vCPUs (AMD EPYC).", "phono3py, phonon Boltzmann transport by relaxation times with three-phonon scattering, after a fit of force constants to given forces (28 atoms, 243 q-points): 3.1 min on 16 vCPUs (AMD EPYC).", "Together these used 14 vCPU-hours."]}}